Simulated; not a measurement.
{"formula": "Li2AgAsSe4", "space_group": "I-4", "property": "electric field gradients and quadrupole couplings", "method": {"name": "r²SCAN+rVV10", "program": "dft", "known_error": "In our tests on 74 crystals, 83 quadrupole couplings of various elements lay typically 10% from the measured ones, and within 25% four times in five, though small ones can be far off."}, "notes": ["The gradients are for atoms at rest. Vzz is the tensor's principal value of largest size. A coupling is the size of eQVzz/h, for the isotope's tabulated quadrupole moment Q (Stone, IAEA, INDC(NDS)-0833, 2021). A site's number counts its element's sites in the structure's order.", "The remaining notes are on the crystal's structure and ground state.", "r²SCAN+rVV10 puts Cu's and Ag's filled d levels too high, so such a compound's gap is typically 0.6 to 1.1 eV too narrow, and can close."], "values": {"sites": {"Li1": {"Vzz_1e21_V_per_m2": -0.039, "asymmetry": 0.0, "isotope": "7Li", "quadrupole_coupling_size_MHz": 0.038, "highest_NQR_line_MHz": 0.019}, "Li2": {"Vzz_1e21_V_per_m2": 0.134, "asymmetry": 0.0, "isotope": "7Li", "quadrupole_coupling_size_MHz": 0.13, "highest_NQR_line_MHz": 0.065}, "Ag": {"Vzz_1e21_V_per_m2": -1.22, "asymmetry": 0.0}, "As": {"Vzz_1e21_V_per_m2": 0.68, "asymmetry": 0.0, "Vzz_axis": "along c", "isotope": "75As", "quadrupole_coupling_size_MHz": 5.08, "highest_NQR_line_MHz": 2.54}, "Se": {"Vzz_1e21_V_per_m2": 50.7, "asymmetry": 0.19}}}, "structure": {"cell": {"a": 5.911, "c": 11.142}, "sites": [["Li", "2a", 0, 0, 0], ["Li", "2c", 0, 0.5, 0.25], ["Ag", "2b", 0, 0, 0.5], ["As", "2d", 0, 0.5, 0.75], ["Se", "8g", 0.2209, 0.2627, 0.8705]], "relaxed_in": "r²SCAN+rVV10", "starting_structure": "a calculated one from the Alexandria database"}, "ground_state": {"method": "r²SCAN+rVV10", "program": "dft", "energy_above_hull_meV_per_atom": 53, "magnetic_order": "none"}, "notes_on_the_results": {"notes": ["By Löwdin's projections, As's p orbital along the axis of Vzz holds 0.93 electrons, and the two across it 0.94 each on average. These counts move charge from anions to cations, so they compare only between sites with like neighbours, and to about 0.03 electron. In our tests an imbalance of under 0.2 electron followed the gradient poorly."]}, "run_times": {"this_property": ["r²SCAN+rVV10 single point with electric field gradients (8 atoms, 200 k-points): 52 s on 4 vCPUs (Intel Xeon).", "r²SCAN+rVV10 single point (8 atoms, 200 k-points): 49 s on 4 vCPUs (Intel Xeon).", "Together these used 6.7 vCPU-minutes."]}}